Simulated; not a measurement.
{"formula": "YPd4", "space_group": "Imma", "property": "orbital make-up of the electronic states", "method": {"name": "r²SCAN, with Löwdin's projections of the states", "program": "our DFT code", "known_error": "In our tests on 61 crystals, our DFT code and VASP agreed within 0.05 eV on a centre and 1 point on a share nine times in ten, but another choice of orbitals often changes a share by 10 to 60% of itself, and typically moves a centre by 0.1 eV, or by 0.3 for an early metal's d and 0.7 for a metal's p."}, "notes": ["Our DFT code projects the states on free atoms' orbitals, made orthogonal by Löwdin's method, and our own script averages over energy, so counts and shares are approximate.", "A shell's centre is the mean energy of the middle 80% of its filled states, over all its element's atoms, and its marks are the means around their 10% and 90% points. Its count includes its share of the bonds, so a formally empty shell has one too.", "Energies are from the Fermi level, and states are counted down to −12 eV, or −17 for Y 4d. A shell may have gaps between its marks, so its centre is a mean and needn't be a level. Weight in a distant band can pull a mark far out, and the centre too.", "Densities of states are of both spins, and are converged to about 5%, except beside narrow peaks and in dips. Those at the Fermi level are averaged over about 0.1 eV, so beside a steep edge they take in its tail.", "The rest of the states lies in shells that aren't named, such as most elements' outer s, or in no orbital, as between the atoms. Most metals' empty p shells aren't projected on, so their neighbours' counts and shares take in part of that weight.", "The d shell of Y is wide enough to take in part of the neighbours' states, so its weight in the filled states and at the Fermi level can be too high."], "values": {"filled_shells": {"Y 4d": {"electrons_per_atom": 1.9, "centre_eV": -2.69, "lower_mark_eV": -4.4, "upper_mark_eV": -0.7}, "Pd 4d": {"electrons_per_atom": 9.3, "centre_eV": -2.5, "lower_mark_eV": -4.2, "upper_mark_eV": -0.8}}, "states_at_the_fermi_level_per_eV_per_atom": 0.51, "mean_states_per_eV_per_atom_in_ranges_from_the_fermi_level": {"−1.5 to 0 eV": 1.42, "−0.3 to 0 eV": 0.85, "0 to 0.3 eV": 0.36, "0 to 1.5 eV": 0.28}, "shares_at_the_fermi_level_percent": {"Pd 4d": 71, "Y 4d": 10, "the rest": 19}, "states_at_the_fermi_level_per_eV_per_atom_of_its_element": {"Y 4d": 0.27, "Pd 4d": 0.45}}, "structure": {"cell": {"a": 4.341, "b": 5.681, "c": 13.773}, "sites": [["Y", "4e", 0, 0.25, 0.3936], ["Pd", "4a", 0, 0, 0], ["Pd", "4e", 0, 0.25, 0.6083], ["Pd", "8h", 0, 0.0119, 0.8045]], "relaxed_in": "r²SCAN", "starting_structure": "a calculated one from the Alexandria database"}, "ground_state": {"method": "r²SCAN", "program": "our DFT code", "energy_above_hull_meV_per_atom": 36, "magnetic_order": "none"}, "notes_on_the_results": {"notes": ["Within 1.5 eV of the Fermi level the density of states, per eV and atom and averaged over about 0.1 eV, is highest (2.13) at −1.40 eV. Within 1.5 eV of the Fermi level it is lowest (0.17) at +0.45 eV."]}, "run_times": {"this_property": ["Our DFT code, r²SCAN single point with density of states (10 atoms, 9×9×9 k-mesh, 16×16×16 k-mesh for the density of states): 78 s on 16 vCPUs (Intel Xeon)."]}}